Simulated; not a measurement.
{"formula": "YMgSb", "space_group": "I4/mmm", "property": "Bader charges", "method": {"name": "r²SCAN+rVV10, with Bader's analysis of the density", "program": "our DFT code", "known_error": "In our tests on over 100 crystals, our DFT code's and VASP's mean charges of an element differed by 0.01 e in the median, and by about 0.3 e at most, in perchlorates, where our DFT code's match a calculation with all the electrons."}, "notes": ["A Bader charge is not an oxidation state: in a salt it's usually smaller, and in an alloy it also counts how the atoms share the space.", "Our own script averages the atoms' charges, and gives any maximum of the density on a bond between two like atoms of a non-metal or metalloid to those atoms.", "Electrons between the atoms, as in an electride, count as an atom's unless the density has a maximum there.", "The values leave out spin–orbit coupling."], "structure": {"cell": {"a": 4.35, "c": 15.698}, "sites": [["Y", "4e", 0, 0, 0.1702], ["Mg", "4c", 0, 0.5, 0], ["Sb", "4e", 0, 0, 0.3649]], "relaxed_in": "r²SCAN+rVV10", "starting_structure": "a calculated one, made by putting other elements into a structure from the Materials Project or the Crystallography Open Database and relaxing it with the learned potential PET-OMat"}, "values": {"mean_charges_e": {"Y": 1.49, "Mg": 1.03, "Sb": -2.52}, "mean_basin_volumes_Å3": {"Y": 18.2, "Mg": 11.6, "Sb": 44.5}}, "ground_state": {"method": "r²SCAN+rVV10", "program": "our DFT code", "energy_above_hull_meV_per_atom": 62, "magnetic_order": "none"}, "run_times": {"this_property": ["Our DFT code, r²SCAN+rVV10 single point with Bader charges (6 atoms, 576 k-points): 15 s on 4 vCPUs (AMD EPYC)."]}}